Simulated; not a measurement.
{"formula": "MnGeO", "space_group": "Imm2", "property": "plasma frequency and Fermi velocity", "method": {"name": "r²SCAN", "program": "The DFT code and BoltzTraP2 26.3.1", "known_error": "In our tests on 28 metals, its plasma frequencies missed the measured ones by 13% in the median and were mostly too high, most of all in the magnets Fe and FeSn, at 1.7 and 2.6 times the measured."}, "notes": ["BoltzTraP2 interpolated the bands from 2480 irreducible k-points. The sums over the Fermi surface are at 300 K, without spin–orbit coupling. The plasma frequency is Drude's, unscreened. All electrons are taken to have one mean free path λ, which isn't calculated. Correlations that make electrons heavier are left out.", "These are the figures of the magnetic order that is given, and can change much with that order.", "The remaining notes are on the crystal's structure and ground state.", "Without a U, r²SCAN can turn an insulating oxide or halide with moments into a metal.", "r²SCAN can give a metal moments that are too large, or that the real one lacks, and can choose the wrong order.", "r²SCAN's large moments on Mn made several metals' volumes over 5% too large in our tests."], "caution": "The crystal's structure or ground state is in some doubt; see the notes after the results.", "structure": {"cell": {"a": 3.402, "b": 4.097, "c": 12.266}, "sites": [["Mn", "2a", 0, 0, 0], ["Mn", "2a", 0, 0, 0.3804], ["Ge", "2b", 0, 0.5, 0.1645], ["Ge", "2b", 0, 0.5, 0.6997], ["O", "2b", 0, 0.5, 0.0008], ["O", "2b", 0, 0.5, 0.4076]], "relaxed_in": "r²SCAN", "starting_structure": "a calculated one from the Alexandria database"}, "values": {"plasma_frequency_eV": 4.37, "rms_fermi_velocity_1e5_m_per_s": 6.97, "resistivity_times_mean_free_path_1e-16_ohm_m2": 19.9, "lowest_plasma_frequency_eV": 1.15, "highest_plasma_frequency_eV": 5.87, "resistivity_times_mean_free_path_along_best_axis_1e-16_ohm_m2": 11.5, "resistivity_times_mean_free_path_along_worst_axis_1e-16_ohm_m2": 149}, "ground_state": {"method": "r²SCAN", "program": "dft", "energy_above_hull_meV_per_atom": 281, "magnetic_order": "antiferromagnetic"}, "notes_on_the_results": {"notes": ["The plasma frequency is 5.87 eV along b, 4.64 along a and 1.15 along c, with a root mean square of 4.37. On their own k-mesh, these sums have 0.21 states per eV and atom at the Fermi level.", "The resistivity times λ is 11.5 × 10⁻¹⁶ Ω m² along b, 17.6 along a and 149 along c, with a harmonic mean of 19.9.", "The remaining notes are on the crystal's structure and ground state.", "In its magnetic order, a distortion strains the crystal by up to 1.0% and shifts atoms by up to 0.06 Å, which is averaged out in the structure that is given."]}, "run_times": {"this_property": ["r²SCAN single point with band energies, 10 runs (12 atoms, 576 k-points, spin-polarised): from 33 s (bands at 121 k-points) to 1.7 min (bands at 827 k-points) on 16 vCPUs (AMD EPYC), summing to 11 min.", "BoltzTraP2, band interpolation and Boltzmann transport, 4 runs (12 atoms, 8 bands): from 9 s (121 irreducible k-points) to 32 s (2,480 irreducible k-points) on 4 vCPUs, summing to 60 s.", "Together these used 3.1 vCPU-hours."]}}